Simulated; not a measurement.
{"formula": "WN2", "space_group": "Fd-3m", "property": "spin–orbit splittings at the band edges", "method": {"name": "r²SCAN with spin–orbit coupling", "program": "dft", "known_error": "In our tests on 11 semiconductors with no atom heavier than tellurium, r²SCAN's split-off energies were typically 5% under the measured ones (in Carrier and Wei, arXiv:cond-mat/0403409), while its gaps are usually too narrow, and its spin splittings have had only one test against measurement (Sakano et al., arXiv:1205.3005)."}, "notes": ["The bands, and so the gap, were made self-consistent with spin–orbit coupling, with no atom moved.", "The crystal has an inversion, which with time reversal keeps every level twofold, so no band's spins are split.", "Coordinates of k are in the reciprocal axes of the conventional cell."], "caution": "The crystal's structure or ground state is in some doubt; see the notes after the results.", "values": {"r²SCAN_gap_without_the_coupling_eV": 0.96, "r²SCAN_gap_with_the_coupling_eV": 0.91, "valence_top_at": "near k = (0.42, 0.42, 0.42)", "conduction_bottom_at": "Γ", "valence_spin_splitting_meV": 0, "valence_spin_splitting_coefficient_α_eV_Å": 0, "conduction_spin_splitting_meV": 0, "conduction_spin_splitting_coefficient_α_eV_Å": 0}, "structure": {"origin_choice": 2, "cell": {"a": 8.504}, "sites": [["W", "8a", 0.125, 0.125, 0.125], ["N", "16c", 0, 0, 0]], "relaxed_in": "r²SCAN", "starting_structure": "a calculated one from the Materials Project"}, "ground_state": {"method": "r²SCAN", "program": "dft", "energy_above_hull_meV_per_atom": 166, "magnetic_order": "none"}, "notes_on_the_results": {"notes": ["Without the coupling, neither edge is a threefold level that lies clear of the other bands, so no split-off energy is given.", "The remaining notes are on the crystal's structure and ground state.", "The crystal's relaxation moved far from the starting structure.", "The crystal's relaxation began in space group I-42d with 6 atoms in the primitive cell, and ended within 0.03 Å of the higher symmetry of space group Fd-3m.", "Another structure of this formula, one from the Materials Project in space group P6_3/mmc, lies 59 meV per atom below the crystal.", "At its size, the gap in r²SCAN is typically 20 to 40% too narrow, by our tests, and can be under half the real one."]}, "run_times": {"this_property": ["r²SCAN+SOC single point with band energies (6 atoms, 5×5×5 k-mesh, with a search for the band edges over many further k-points): 6 s on 16 vCPUs (AMD EPYC)."]}}